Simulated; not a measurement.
{"material": "amorphous Ta₅₁Si₁₉Al₁₅Ti₁₅ oxide", "family": "optical oxide films and glasses", "design": {"base": "Ta", "second": "Al", "second_percent": 15, "third": "Ti", "third_percent": 15, "fourth": "Si", "fourth_percent": 19}, "nominal_atomic_percent": {"Al": 4.72, "O": 68.55, "Si": 5.97, "Ta": 16.04, "Ti": 4.72}, "method": "One cell of this glass, which learned potentials quenched from the melt and DFT then relaxed. One cell's values scatter about the glass's. Springs kept the hot anions from pairing. So fast a quench leaves more disorder than a real glass has, and the composition may really crystallise or unmix. VASP then calculated the cells in r²SCAN+rVV10 at one k-point, without spin. A learned potential proposes how the ions follow a strain or a field, and directions in which it slides are pinned. That can leave one cell's modulus a fifth too high. The moduli are Voigt's averages, an upper bound. Neighbours are counted within 1.32 times the cation's usual distance to its three nearest anions, and their means are over the cations. The mean bond length averages each kind of bond's median. The formation energy is from the elements' crystals and molecules, with no correction. The electrons' responses are plain r²SCAN's. The spectrum is of independent electrons on a finer mesh, with the empty bands raised by HSE06's shift. Tauc's line is fitted where α is 30,000 to 200,000 per cm, and no gap is given where it ends well below the cells' lowest transitions. The index is at 633 nm, from ε∞ in a finite field, with that spectrum's dispersion.", "check_against_measurements": {"summary": "Against measurements on dense films and bulk glasses of oxides and oxynitrides, this method's mean error, and its root-mean-square error in a change, were: density 1% low and 5% (45 cases); Young's modulus 18% low and 21% (29 cases); index 1% high and 3% (34 cases); dielectric constant κ 3% low and 37% (76 cases); Tauc gap 13% low and 23% (31 cases, and 1 with no value). Over amorphous materials of all sorts, they were 1% high and 2% for 50 bond lengths, and 1% high and 13% for 53 coordination numbers. No formation energy or thermal conductivity was compared.", "properties": {"density": {"bar": "met", "least_change_taken_as_resolved": "12%"}, "Young's modulus": {"bar": "missed, with an error in a change of 21% (23% among films), against a bar of 11% and 64% for predicting no change", "least_change_taken_as_resolved": "26%"}, "refractive index": {"bar": "missed, with an error in a change of 4.1% among films, against a bar of 3.5% and 19% for predicting no change", "least_change_taken_as_resolved": "7%"}, "dielectric constant κ": {"bar": "missed, with an error in a change of 37% (45% among films), against a bar of 15% and 90% for predicting no change", "least_change_taken_as_resolved": "57%"}, "Tauc gap": {"bar": "missed, with an error in a change of 23%, against a bar of 9% and 39% for predicting no change", "least_change_taken_as_resolved": "26%"}, "mean bond length": {"bar": "missed, with an error in a change of 2.7% among films, against a bar of 2% and 22% for predicting no change", "least_change_taken_as_resolved": "4%"}, "mean coordination number": {"bar": "missed, with an error in a change of 13% (15% among films), against a bar of 10% and 69% for predicting no change", "least_change_taken_as_resolved": "17%"}}}, "atoms_in_the_cell": {"Al": 5, "O": 70, "Si": 6, "Ta": 17, "Ti": 4}, "density_g_per_cm3": 5.932, "youngs_modulus_gpa": 103.765, "mean_coordination": 5.25, "mean_bond_length_angstrom": 1.893, "formation_energy_ev_per_atom": -3.069, "bulk_modulus_gpa": 82.86, "shear_modulus_gpa": 40.179, "failures": [], "structure_from_the_learned_potential": {"cubic_cell_side_angstrom": 10.971, "positions_angstrom": {"Al": [[0.309, 2.065, 9.74], [8.002, 1.193, 10.704], [2.979, 0.515, 10.92], [5.273, 4.396, 4.666], [8.744, 7.303, 1.409]], "O": [[10.595, 9.951, 0.796], [10.915, 4.221, 6.06], [1.83, 10.181, 3.286], [10.958, 6.276, 9.138], [8.783, 5.55, 5.232], [6.115, 5.79, 5.43], [5.521, 8.848, 10.634], [4.436, 2.53, 8.626], [0.559, 8.268, 7.403], [8.294, 9.876, 6.872], [7.119, 10.931, 4.24], [3.459, 10.471, 9.44], [2.449, 7.871, 5.594], [5.918, 10.085, 1.914], [7.142, 2.473, 9.367], [1.296, 8.172, 1.682], [7.318, 4.24, 7.447], [6.398, 0.651, 6.469], [3.673, 8.285, 2.696], [2.634, 10.202, 7.002], [8.48, 8.906, 1.924], [9.13, 8.701, 9.536], [10.893, 10.545, 8.188], [10.735, 2.682, 8.073], [7.797, 6.671, 0.07], [6.994, 6.526, 8.772], [2.4, 5.447, 8.046], [9.977, 10.585, 3.303], [2.03, 2.778, 6.742], [1.093, 8.591, 10.047], [9.157, 7.221, 7.555], [0.316, 9.579, 5.295], [10.202, 7.249, 0.41], [2.021, 3.187, 9.473], [5.125, 4.846, 9.139], [2.609, 1.827, 1.119], [7.494, 8.191, 5.054], [1.407, 0.633, 9.912], [6.023, 2.962, 5.292], [6.55, 4.742, 3.259], [5.511, 9.577, 7.722], [7.587, 2.209, 3.319], [1.805, 3.955, 2.156], [3.901, 3.928, 3.724], [4.924, 6.654, 0.589], [9.021, 3.805, 1.607], [4.887, 1.441, 2.845], [4.1, 3.697, 0.393], [8.436, 0.446, 1.311], [4.438, 4.421, 6.543], [6.713, 2.035, 0.888], [8.647, 2.306, 6.53], [3.098, 10.053, 0.985], [8.767, 6.361, 2.823], [0.068, 1.44, 5.669], [6.544, 4.333, 0.307], [2.845, 8.166, 8.457], [4.921, 9.221, 5.273], [10.719, 4.719, 3.59], [9.438, 1.825, 9.871], [9.026, 4.681, 9.272], [4.821, 7.088, 7.21], [7.148, 10.934, 9.779], [0.334, 3.196, 0.259], [2.144, 5.769, 10.715], [0.113, 6.814, 5.197], [10.905, 1.851, 2.949], [4.797, 1.032, 10.619], [6.318, 7.422, 2.758], [2.191, 1.54, 4.11]], "Si": [[0.857, 8.122, 5.784], [0.276, 8.497, 0.471], [2.437, 9.214, 2.171], [10.372, 5.363, 5.037], [0.403, 2.75, 6.557], [9.368, 10.211, 1.844]], "Ta": [[7.336, 1.768, 5.286], [8.654, 3.108, 8.352], [9.089, 6.654, 9.365], [3.199, 3.743, 7.812], [3.806, 8.589, 6.722], [0.539, 0.248, 4.213], [5.448, 10.265, 9.5], [7.481, 6.518, 4.162], [2.233, 3.978, 0.236], [1.728, 9.946, 8.629], [9.671, 9.11, 7.824], [6.646, 9.805, 5.791], [5.957, 5.538, 7.441], [10.818, 3.467, 2.199], [3.236, 2.387, 2.892], [5.207, 8.306, 1.62], [5.424, 2.846, 10.256]], "Ti": [[7.305, 3.611, 2.01], [1.703, 6.726, 9.141], [6.521, 0.697, 2.421], [6.131, 5.94, 10.485]]}}, "structure_relaxed_by_dft": {"cubic_cell_side_angstrom": 10.95, "positions_angstrom": {"Al": [[0.347, 2.061, 9.735], [8.053, 1.207, 10.766], [3.031, 0.494, 10.931], [5.144, 4.346, 4.749], [8.657, 7.133, 1.404]], "O": [[10.502, 9.847, 0.859], [10.8, 4.187, 5.941], [1.716, 10.155, 3.136], [10.93, 6.294, 9.097], [8.758, 5.668, 5.016], [6.051, 5.789, 5.413], [5.568, 8.935, 10.598], [4.467, 2.509, 8.662], [0.597, 8.221, 7.4], [8.322, 9.859, 6.764], [7.13, 0.006, 4.201], [3.504, 10.507, 9.409], [2.502, 7.829, 5.604], [5.887, 10.124, 1.951], [7.162, 2.542, 9.365], [1.286, 8.063, 1.632], [7.41, 4.317, 7.409], [6.395, 0.654, 6.435], [3.631, 8.246, 2.733], [2.638, 10.185, 7.005], [8.635, 8.645, 2.218], [9.167, 8.726, 9.478], [10.919, 10.544, 8.138], [10.745, 2.743, 8.08], [7.704, 6.846, 10.928], [6.981, 6.559, 8.722], [2.418, 5.414, 8.045], [9.91, 10.611, 3.38], [2.007, 2.822, 6.709], [1.045, 8.57, 10.032], [9.135, 7.226, 7.496], [0.366, 9.523, 5.293], [10.126, 7.151, 0.409], [2.061, 3.152, 9.473], [5.158, 4.832, 9.131], [2.637, 1.79, 1.147], [7.354, 8.13, 4.979], [1.422, 0.605, 9.946], [6.049, 2.995, 5.354], [6.279, 4.709, 3.301], [5.551, 9.554, 7.677], [7.591, 2.318, 3.332], [1.847, 3.939, 2.157], [3.728, 3.869, 3.892], [4.826, 6.75, 0.489], [9.073, 3.546, 1.474], [4.907, 1.534, 2.853], [4.14, 3.717, 0.433], [8.339, 0.273, 1.356], [4.438, 4.4, 6.566], [6.79, 2.106, 0.902], [8.655, 2.302, 6.566], [3.164, 9.925, 0.951], [8.267, 5.805, 2.449], [0.064, 1.423, 5.696], [6.563, 4.43, 0.351], [2.87, 8.169, 8.491], [4.874, 9.262, 5.246], [10.666, 4.819, 3.444], [9.469, 1.821, 9.888], [8.997, 4.712, 9.343], [4.821, 7.072, 7.219], [7.195, 0.044, 9.747], [0.404, 3.176, 0.259], [2.128, 5.772, 10.691], [0.163, 6.785, 5.171], [0.019, 1.851, 2.999], [4.846, 1.037, 10.666], [6.264, 7.466, 2.657], [2.255, 1.393, 4.189]], "Si": [[0.915, 8.072, 5.785], [0.217, 8.414, 0.469], [2.4, 9.127, 2.138], [10.347, 5.383, 4.93], [0.376, 2.768, 6.533], [9.321, 10.074, 1.97]], "Ta": [[7.356, 1.799, 5.283], [8.675, 3.145, 8.37], [9.042, 6.682, 9.314], [3.197, 3.703, 7.833], [3.838, 8.601, 6.732], [0.554, 0.228, 4.242], [5.501, 10.328, 9.44], [7.275, 6.441, 4.058], [2.274, 3.991, 0.257], [1.749, 9.929, 8.654], [9.694, 9.107, 7.747], [6.635, 9.791, 5.732], [5.963, 5.53, 7.429], [10.821, 3.43, 2.168], [3.199, 2.351, 2.949], [5.116, 8.397, 1.567], [5.47, 2.86, 10.294]], "Ti": [[7.368, 3.827, 2.036], [1.697, 6.715, 9.107], [6.54, 0.771, 2.426], [6.079, 6.004, 10.45]]}}, "run_times": ["melt and quench on the learned potential PET-MAD-S 1.6, 6 runs (98 to 102 atoms): 7,458 to 9,304 s each on 4 vCPUs (AMD EPYC).", "r²SCAN+rVV10 relaxation in VASP, 6 runs (98 to 102 atoms): 329 to 2,568 s each on 16 vCPUs (AMD EPYC, Intel Xeon).", "r²SCAN response to a field in VASP, 4 runs (99 to 101 atoms): 1,607 to 2,361 s each on 16 vCPUs (AMD EPYC).", "r²SCAN+rVV10 force constants in VASP, 4 runs (99 to 101 atoms): 674 to 778 s each on 16 vCPUs (AMD EPYC, Intel Xeon).", "r²SCAN+rVV10 elastic constants in VASP, 6 runs (98 to 102 atoms): 933 to 1,051 s each on 16 vCPUs (Intel Xeon).", "HSE06 levels in VASP, 4 runs (99 to 101 atoms): 206 to 267 s each on 16 vCPUs (AMD EPYC, Intel Xeon).", "r²SCAN optical spectrum in VASP, 4 runs (99 to 101 atoms): 534 to 780 s each on 16 vCPUs (AMD EPYC, Intel Xeon).", "r²SCAN response to a field in VASP (again, by damped steps, as the Born charges had missed their sum rule) (99 atoms): 1,825 s on 16 vCPUs (Intel Xeon)."]}